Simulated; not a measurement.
{"formula": "La4Pt2O", "space_group": "I4/mmm", "property": "relaxed structure and formation energy", "method": {"name": "r²SCAN", "program": "our DFT code", "known_error": "On alloys and other crystals with few anions or none in our tests, it missed measured formation enthalpies by 0.05 eV per atom and volumes by 1.5% on average. Its competing phases and elements may have used any of our builds. Put on one zero, their energies agreed within 0.13 meV per atom in nine of ten, but about one magnetic run in fifty ended in another state."}, "notes": ["A learned potential took the relaxation's first steps, and DFT finished it. No distortion of lower symmetry was looked for, except any that an order of spins or orbitals brings, so the crystal may be unstable against one.", "The values with spin–orbit coupling rest on a further run, with no atom moved. All the others leave it out. In our tests on six compounds, our DFT code and VASP differed by 0.01 eV per atom on average in the coupling's effect on the formation energy.", "The hull is built from a list of measured and predicted phases of these elements, in the same method. Most of those were relaxed by a learned potential and then loosely by DFT, which in a few left the potential's cell as it was.", "In our tests the cohesive energies of 22 transition metals missed by 0.4 eV per atom on average, and a compound carries its elements' errors in proportion.", "The states at the Fermi level are averaged over about 0.1 eV.", "A label such as La1 counts that element's sites, in the structure's order.", "The formation energy is relative to double hcp La, fcc Pt and O₂ molecules.", "Our list of phases has no other structure of this formula, so none was compared."], "values": {"formation_energy_eV_per_atom": -1.575, "energy_above_hull_meV_per_atom": 70, "cohesive_energy_eV_per_atom": 5.85, "band_gap_eV": 0.0, "states_at_fermi_level_per_eV_per_atom": 0.69, "unenhanced_sommerfeld_coefficient_mJ_per_K2_per_mol_of_atoms": 1.62, "density_g_per_cm3": 8.82, "volume_Å3_per_atom": 25.88, "magnetic_order": "none", "formation_energy_with_spin_orbit_eV_per_atom": -1.563, "band_gap_with_spin_orbit_eV": 0.0, "states_at_fermi_level_with_spin_orbit_per_eV_per_atom": 0.73, "dimensions_of_bonding": 3, "is_polar": false, "nearest_neighbours_Å": {"La–O": 2.47, "La–Pt": 2.73}, "neighbours": {"La1": "2 O at 2.47 Å (180° apart), 4 Pt at 3.12 Å and 8 La (4 at 3.49 and 4 at 3.73 Å)", "La2": "1 Pt at 2.73 Å, 1 O at 2.80 Å (Pt–La–O 180°) and 8 La (4 at 3.73 and 4 at 3.95 Å) [4 more Pt at 3.60 Å]", "Pt": "5 La (1 at 2.73 and 4 at 3.12 Å)", "O": "6 La (4 at 2.47 and 2 at 2.80 Å) [OLa₆ octahedron, uneven bonds]"}, "shortest_distances_of_other_pairs_Å": {"Pt–Pt": 3.8}, "lowest_mixture_of_other_formulas": [{"formula": "La4Pt3", "space_group": "R-3c", "share_of_atoms": 0.444, "formation_energy_eV_per_atom": -1.126, "structure_is_from": "Alexandria"}, {"formula": "La7Pt3", "space_group": "P6_3mc", "share_of_atoms": 0.318, "formation_energy_eV_per_atom": -0.844, "structure_is_from": "the Materials Project"}, {"formula": "La2O3", "space_group": "P-3m1", "share_of_atoms": 0.238, "formation_energy_eV_per_atom": -3.683, "structure_is_from": "the Materials Project"}], "energy_above_that_mixture_meV_per_atom": 70}, "structure": {"cell": {"a": 4.938, "c": 14.858}, "sites": [["La", "4c", 0, 0.5, 0], ["La", "4e", 0, 0, 0.1881], ["Pt", "4e", 0, 0, 0.372], ["O", "2a", 0, 0, 0]], "relaxed_in": "r²SCAN", "before_relaxation": {"source": "a calculated one from the Alexandria database", "space_group": "I4/mmm", "cell": {"a": 4.915, "c": 15.08}, "sites": [["La", "4c", 0, 0.5, 0], ["La", "4e", 0, 0, 0.1869], ["Pt", "4e", 0, 0, 0.37], ["O", "2a", 0, 0, 0]]}}, "notes_on_the_results": {"notes": ["No lower state came from starting with parallel or opposed spins."]}, "run_times": {"relaxation_and_ground_state": ["The learned potential PET-MAD, first guess at the structure, which DFT may not use (7 atoms): 12 s on 4 vCPUs (AMD EPYC).", "Our DFT code, r²SCAN single point, 12 runs: from 11 s (7 atoms, 200 k-points, light settings) to 46 s (14 atoms, 100 k-points, spin-polarised, light settings) on 4 vCPUs (Intel Xeon), summing to 5.1 min.", "Our DFT code, r²SCAN single point (14 atoms, 128 k-points, spin-polarised, light settings): 42 s on 16 vCPUs (Intel Xeon).", "Our DFT code, r²SCAN relaxation (7 atoms, 243 k-points, 5 steps): 26 s on 4 vCPUs (Intel Xeon).", "Our DFT code, r²SCAN relaxation (7 atoms, 512 k-points, 5 steps): 16 s on 16 vCPUs (Intel Xeon).", "Our DFT code, r²SCAN single point with band energies (7 atoms, 243 k-points, bands at 127 k-points): 46 s on 4 vCPUs (Intel Xeon).", "Our DFT code, r²SCAN single point with density of states (7 atoms, 147 k-points, 1,176-point k-mesh for the density of states): 43 s on 4 vCPUs (Intel Xeon).", "Our DFT code, r²SCAN+SOC single point with density of states (7 atoms, 147 k-points, 1,176-point k-mesh for the density of states): 46 s on 16 vCPUs (Intel Xeon).", "Together these used 57 vCPU-minutes."]}}